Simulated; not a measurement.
{"formula": "AlTaS4", "space_group": "P2/m", "property": "relaxed structure and formation energy", "method": {"name": "r²SCAN+rVV10", "program": "dft", "known_error": "On layered crystals in our tests, it missed measured formation enthalpies by 0.08 eV per atom and volumes by 1.9% on average. Its competing phases and elements may have used any of our builds. Put on one zero, their energies agreed within 0.13 meV per atom in nine of ten, but about one magnetic run in fifty ended in another state."}, "notes": ["A learned potential took the relaxation's first steps, and DFT finished it. No distortion of lower symmetry was looked for, except any that an order of spins or orbitals brings, so the crystal may be unstable against one.", "The values with spin–orbit coupling rest on a further run, with no atom moved. All the others leave it out.", "The hull is built from a list of measured and predicted phases of these elements, in the same method. Most of those were relaxed by a learned potential and then loosely by DFT, which in a few left the potential's cell as it was.", "In our tests the cohesive energies of 22 transition metals missed by 0.4 eV per atom on average, and a compound carries its elements' errors in proportion.", "A label such as S1 counts that element's sites, in the structure's order.", "The formation energy is relative to fcc Al, bcc Ta and orthorhombic S₈.", "Our list of phases has no other structure of this formula, so none was compared."], "caution": "Some of these results are doubtful; see the notes after them.", "structure": {"cell": {"a": 6.035, "b": 3.431, "c": 6.254, "beta": 109.13}, "sites": [["Al", "1a", 0, 0, 0], ["Ta", "1e", 0.5, 0.5, 0], ["S", "2m", 0.2567, 0, 0.7553], ["S", "2n", 0.237, 0.5, 0.2262]], "relaxed_in": "r²SCAN+rVV10", "before_relaxation": {"source": "a calculated one from the Alexandria database", "space_group": "P2/m", "cell": {"a": 6.079, "b": 3.452, "c": 6.934, "beta": 107.2}, "sites": [["Al", "1a", 0, 0, 0], ["Ta", "1e", 0.5, 0.5, 0], ["S", "2m", 0.2669, 0, 0.7801], ["S", "2n", 0.228, 0.5, 0.2027]]}}, "values": {"formation_energy_eV_per_atom": -1.101, "energy_above_hull_meV_per_atom": 47, "cohesive_energy_eV_per_atom": 5.17, "band_gap_eV": 0.17, "gap_is_direct": true, "least_direct_gap_eV": 0.17, "density_g_per_cm3": 4.56, "volume_Å3_per_atom": 20.39, "magnetic_order": "none", "formation_energy_with_spin_orbit_eV_per_atom": -1.1, "band_gap_with_spin_orbit_eV": 0.15, "least_direct_gap_with_spin_orbit_eV": 0.15, "dimensions_of_bonding": 2, "is_polar": false, "nearest_neighbours_Å": {"Al–S": 2.38, "Ta–S": 2.44}, "neighbours": {"Al": "6 S (4 at 2.38 and 2 at 2.51 Å) [AlS₆ octahedron]", "Ta": "6 S (4 at 2.44 and 2 at 2.45 Å) [TaS₆ octahedron]", "S1": "2 Ta at 2.44 Å and 1 Al at 2.51 Å", "S2": "2 Al at 2.38 Å and 1 Ta at 2.45 Å"}, "shortest_distances_of_other_pairs_Å": {"Al–Al": 3.43, "Ta–Ta": 3.43, "Al–Ta": 3.47}, "lowest_mixture_of_other_formulas": [{"formula": "Al2S3", "space_group": "I4_1/amd", "share_of_atoms": 0.417, "formation_energy_eV_per_atom": -1.26, "structure_is_from": "the Materials Project"}, {"formula": "TaS3", "space_group": "P2_1/m", "share_of_atoms": 0.333, "formation_energy_eV_per_atom": -0.964, "structure_is_from": "the Materials Project"}, {"formula": "TaS2", "space_group": "P6_3/mmc", "share_of_atoms": 0.25, "formation_energy_eV_per_atom": -1.209, "structure_is_from": "the Materials Project"}], "energy_above_that_mixture_meV_per_atom": 47}, "notes_on_the_results": {"notes": ["With a gap as narrow as this crystal's, r²SCAN+rVV10 can put the wrong valley lowest, as it does in Ge.", "Through its 6 S, Al shares edges with 2 Al and 4 Ta. Through its 6 S, Ta shares edges with 4 Al and 2 Ta.", "The strongest bonds, judged by their lengths, form layers, and the shortest contact between those is S–S at 3.65 Å.", "No moments survive from a start with parallel spins.", "The band gap is direct, at Γ.", "Spin–orbit coupling changes the gap by at most a third, and on average narrows the direct gaps by under a third of the least one, so the bands are taken not to be inverted by it.", "In r²SCAN+rVV10, a gap as narrow as this crystal's is often half the real one, or less."]}, "run_times": {"relaxation_and_ground_state": ["The learned potential PET-MAD, first guess at the structure, which DFT may not use (6 atoms): 13 s on 4 vCPUs (Intel Xeon).", "r²SCAN+rVV10 single point, 5 runs (6 atoms): from 5 s (96 k-points, light settings) to 9 s (384 k-points) on 4 vCPUs (AMD EPYC), summing to 32 s.", "r²SCAN+rVV10 relaxation, 2 runs (6 atoms): 7 s (140 k-points, 8 steps) and 12 s (324 k-points, 6 steps) on 16 vCPUs (AMD EPYC).", "r²SCAN+rVV10 single point with band energies (6 atoms, 180 k-points, bands at 295 k-points): 8 s on 16 vCPUs (AMD EPYC).", "r²SCAN+rVV10 single point with band energies (6 atoms, 180 k-points, bands at 21 k-points): 10 s on 4 vCPUs (AMD EPYC).", "r²SCAN+rVV10+SOC single point with band energies, 2 runs (6 atoms, 96 k-points): 6 s (bands at 12 k-points) and 7 s (with a search for the band edges over many further k-points) on 16 vCPUs (AMD EPYC).", "Together these used 14 vCPU-minutes."]}}